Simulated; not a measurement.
{"material": "amorphous Al₀.₅Si₀.₅O₁.₀₇N₀.₄₆ on Ga₂AsP", "family": "amorphous insulators on silicon, germanium and other cubic channels", "design": {"channel": "Ga2AsP", "host": "Si", "guest": "Al", "share": 0.5, "nitrogen": 0.3}, "what": "one periodic stack of amorphous Al₀.₅Si₀.₅O₁.₀₇N₀.₄₆ and Ga₂AsP(001), with two interfaces", "formula": "Al30Ga48As20N30O72P20Si30", "method": "A stack is periodic, with two abrupt interfaces on Ga₂AsP(001), and has no native oxide, interlayer, hydrogen or fixed charge. Both of the channel's faces end in Ga. The insulator has just enough extra anions to take the electrons of the faces' cut bonds. The channel is an unstrained, ordered cell of eight atoms, and not a random alloy. The insulator was melted and quenched between the faces by the learned potential PET-MAD, with every mass set to 25 u, under restraints that keep the channel whole, its back bonds free of anions, the anions apart and the film unpolarised. Then r²SCAN relaxed it for up to about eight steps at one k-point, with the channel's inner planes held, and lined up the two sides by the potentials at their atoms. The insulator's edges are medians over 6 cells of the glass alone, which PET-MAD quenched and r²SCAN relaxed. They are from PBE0 with 1/ε∞ of exact exchange, in one snapshot of PET-MAD's zero-point and 300 K vibrations. The channel's edges are HSE06's at r²SCAN's lattice, with the valence edge raised as spin–orbit coupling raises r²SCAN's. The code is our DFT code, but for the channel's lattice and spin–orbit shift and the glass's ε∞, which are VASP's.", "check_against_measurements": {"summary": "This method failed its check, against internal photoemission from one group on 12 channels and photoemission from seven groups on silicon. Between channels, a change in the insulator's conduction edge over the channel's valence edge was 0.68 eV off (root mean square), where 0.5 was allowed and predicting no change gives 0.70. A change of insulator was 0.69 eV off for electrons, against 0.64, and 0.87 for holes, against 0.92. Without silica, both were about twice as far off as predicting no change. Against internal photoemission, the conduction edges of insulators other than silica lay 0.5 eV too low on silicon, on average, and 0.5 eV too high on germanium. Barriers for holes were 0.7 eV too high on average, and Al₂O₃'s and HfO₂'s on silicon 0.9 to 2.3 eV too high. Nine of the alloy channels weren't compared, SiGe among them. The channel's gap, which the barrier for electrons subtracts, is unchecked, as are the density, the permittivity and the bonds.", "properties": {}}, "caveats": ["The potential feels no long-range field, and it sets where the ions near the interface end up, and so the interface's dipole. Melting eight pairs again in r²SCAN moved their mean barriers by up to 0.7 eV, and the standard errors leave that out.", "A stack has a gap if r²SCAN gives it over 0.3 eV at its one k-point. The others are averaged in, and the mean is unsound if they are the majority.", "By our own rule, a cell is partly crystallised if its cations' strongest Bragg peak is over half a perfect crystal's. Glassy ones have 0.15 to 0.4 of it, and some lie between.", "The hybrid's gaps of these glasses can miss those of real films by about 2 eV either way. Silica's is 9.9 eV against a measured 8.9 (Afanas'ev and Stesmans, 2000)."], "this_stack": {"electron_barrier_ev": 2.938, "hole_barrier_ev": 1.664, "r2scan_gap_at_one_k_point_ev": 1.109}, "mean_of_all_stacks": {"electron_barrier_ev": 2.477, "hole_barrier_ev": 2.123, "percent_with_a_gap": 90.0}, "partly_crystallised": false, "strongest_bragg_peak_of_the_cations": 0.178, "mean_atom_of_the_channel_faces": {"bonds_to_insulator_anions": 2.0, "bonds_to_insulator_cations": 0.438, "bonds_along_the_face": 0.0, "share_with_under_four_bonds": 0.0}, "largest_force_left_ev_angstrom": 0.078, "quench_ps": 13.8, "structure_from_learned_potential": {"lattice_angstrom": [[11.115, 0.0, 0.0], [0.0, 11.115, 0.0], [0.0, 0.0, 31.977]], "sites_fractional": [["Ga", 0.0513, 0.033, 0.4378], ["Ga", 0.261, 0.2645, 0.4442], ["Ga", 0.9902, 0.4866, 0.4248], ["Ga", 0.2869, 0.7711, 0.435], ["Ga", 0.5654, 0.0627, 0.4424], ["Ga", 0.7692, 0.2626, 0.4236], ["Ga", 0.4813, 0.46, 0.444], ["Ga", 0.7513, 0.7795, 0.4307], ["P", 0.1392, 0.3764, 0.3913], ["As", 0.3883, 0.1338, 0.3991], ["P", 0.1434, 0.8832, 0.395], ["As", 0.3889, 0.6179, 0.3954], ["P", 0.6258, 0.3821, 0.3908], ["As", 0.8949, 0.1185, 0.3902], ["P", 0.6282, 0.8999, 0.3904], ["As", 0.8671, 0.6316, 0.3894], ["Ga", 0.0133, 0.2548, 0.3475], ["Ga", 0.2599, 0.0077, 0.3497], ["Ga", 0.0091, 0.7553, 0.349], ["Ga", 0.2519, 0.5069, 0.3483], ["Ga", 0.5067, 0.2523, 0.3488], ["Ga", 0.7538, 0.0055, 0.3459], ["Ga", 0.5086, 0.7546, 0.3494], ["Ga", 0.7437, 0.503, 0.346], ["P", 0.125, 0.125, 0.3041], ["As", 0.375, 0.375, 0.3041], ["P", 0.125, 0.625, 0.3041], ["As", 0.375, 0.875, 0.3041], ["P", 0.625, 0.125, 0.3041], ["As", 0.875, 0.375, 0.3041], ["P", 0.625, 0.625, 0.3041], ["As", 0.875, 0.875, 0.3041], ["Ga", 0.0044, 0.0, 0.2607], ["Ga", 0.2456, 0.25, 0.2607], ["Ga", 0.0044, 0.5, 0.2607], ["Ga", 0.2456, 0.75, 0.2607], ["Ga", 0.5044, 0.0, 0.2607], ["Ga", 0.7456, 0.25, 0.2607], ["Ga", 0.5044, 0.5, 0.2607], ["Ga", 0.7456, 0.75, 0.2607], ["P", 0.125, 0.375, 0.2172], ["As", 0.375, 0.125, 0.2172], ["P", 0.125, 0.875, 0.2172], ["As", 0.375, 0.625, 0.2172], ["P", 0.625, 0.375, 0.2172], ["As", 0.875, 0.125, 0.2172], ["P", 0.625, 0.875, 0.2172], ["As", 0.875, 0.625, 0.2172], ["Ga", 0.0044, 0.25, 0.1738], ["Ga", 0.2456, 0.0, 0.1738], ["Ga", 0.0044, 0.75, 0.1738], ["Ga", 0.2456, 0.5, 0.1738], ["Ga", 0.5044, 0.25, 0.1738], ["Ga", 0.7456, 0.0, 0.1738], ["Ga", 0.5044, 0.75, 0.1738], ["Ga", 0.7456, 0.5, 0.1738], ["P", 0.125, 0.125, 0.1303], ["As", 0.375, 0.375, 0.1303], ["P", 0.125, 0.625, 0.1303], ["As", 0.375, 0.875, 0.1303], ["P", 0.625, 0.125, 0.1303], ["As", 0.875, 0.375, 0.1303], ["P", 0.625, 0.625, 0.1303], ["As", 0.875, 0.875, 0.1303], ["Ga", 0.0083, 0.0058, 0.0859], ["Ga", 0.2539, 0.2449, 0.0832], ["Ga", 0.0022, 0.498, 0.0866], ["Ga", 0.2495, 0.7521, 0.0878], ["Ga", 0.5031, 0.9999, 0.0867], ["Ga", 0.7553, 0.2455, 0.0889], ["Ga", 0.4967, 0.5048, 0.0879], ["Ga", 0.7531, 0.7393, 0.0881], ["P", 0.1275, 0.3832, 0.0401], ["As", 0.3809, 0.1103, 0.0356], ["P", 0.1421, 0.8878, 0.0449], ["As", 0.3666, 0.6291, 0.0423], ["P", 0.6299, 0.3735, 0.0529], ["As", 0.8907, 0.143, 0.039], ["P", 0.6278, 0.867, 0.0482], ["As", 0.8794, 0.6194, 0.0412], ["Ga", 0.0485, 0.2473, 0.9903], ["Ga", 0.2382, 0.9906, 0.9858], ["Ga", 0.0188, 0.7625, 0.0069], ["Ga", 0.1982, 0.5485, 0.9975], ["Ga", 0.5183, 0.2599, 0.0072], ["Ga", 0.7857, 0.9683, 0.0165], ["Ga", 0.5188, 0.7365, 0.002], ["Ga", 0.715, 0.5012, 0.0056], ["N", 0.7478, 0.4766, 0.624], ["N", 0.0361, 0.7574, 0.8733], ["O", 0.8482, 0.0083, 0.6139], ["N", 0.5395, 0.4763, 0.6822], ["N", 0.7985, 0.3809, 0.5284], ["O", 0.2351, 0.8234, 0.6589], ["Si", 0.3605, 0.2525, 0.8691], ["N", 0.9402, 0.53, 0.5777], ["O", 0.3892, 0.9289, 0.8601], ["N", 0.3765, 0.3497, 0.4734], ["O", 0.553, 0.6575, 0.6137], ["Al", 0.9732, 0.3715, 0.8949], ["Al", 0.5098, 0.5471, 0.787], ["N", 0.1945, 0.7472, 0.7959], ["O", 0.4287, 0.3909, 0.9926], ["Al", 0.5221, 0.0306, 0.8542], ["Si", 0.1068, 0.0982, 0.6679], ["Al", 0.3801, 0.4614, 0.7088], ["Al", 0.8074, 0.5922, 0.7815], ["Al", 0.0725, 0.1579, 0.5184], ["Si", 0.9457, 0.2381, 0.8067], ["O", 0.818, 0.7548, 0.6062], ["Al", 0.7097, 0.6442, 0.6145], ["Si", 0.9778, 0.8957, 0.8592], ["N", 0.9769, 0.7516, 0.5263], ["Si", 0.5927, 0.1985, 0.586], ["O", 0.2872, 0.8489, 0.7387], ["Al", 0.847, 0.884, 0.9397], ["N", 0.8154, 0.0383, 0.747], ["Al", 0.2579, 0.7359, 0.9335], ["Al", 0.5474, 0.6372, 0.6706], ["O", 0.1059, 0.9609, 0.8517], ["Si", 0.6318, 0.5163, 0.8545], ["O", 0.3521, 0.1163, 0.6078], ["N", 0.4458, 0.7388, 0.9434], ["O", 0.724, 0.9687, 0.9613], ["N", 0.4076, 0.4342, 0.7646], ["Al", 0.2429, 0.979, 0.8767], ["O", 0.6983, 0.1388, 0.8949], ["O", 0.5282, 0.9927, 0.913], ["Si", 0.5303, 0.8344, 0.4934], ["N", 0.5463, 0.4919, 0.4973], ["N", 0.3491, 0.2722, 0.9228], ["O", 0.9515, 0.5452, 0.7854], ["O", 0.1614, 0.4218, 0.7805], ["O", 0.6423, 0.9891, 0.8247], ["O", 0.5964, 0.2813, 0.6272], ["Si", 0.157, 0.6943, 0.8459], ["Si", 0.2119, 0.1375, 0.5992], ["O", 0.1483, 0.5689, 0.5441], ["O", 0.6793, 0.1861, 0.4659], ["N", 0.7739, 0.3256, 0.6871], ["O", 0.868, 0.859, 0.4587], ["Al", 0.7092, 0.3059, 0.9198], ["Si", 0.4536, 0.3817, 0.5207], ["O", 0.3543, 0.673, 0.5504], ["O", 0.568, 0.0612, 0.6012], ["N", 0.9713, 0.0879, 0.6901], ["N", 0.2336, 0.1481, 0.8664], ["Al", 0.6893, 0.2578, 0.5165], ["O", 0.4388, 0.6845, 0.775], ["N", 0.1433, 0.2185, 0.6374], ["O", 0.1313, 0.1676, 0.4646], ["O", 0.2103, 0.0475, 0.6977], ["O", 0.2758, 0.383, 0.6789], ["O", 0.4391, 0.7452, 0.6789], ["O", 0.8938, 0.5973, 0.6872], ["O", 0.152, 0.1265, 0.9669], ["N", 0.9908, 0.5336, 0.4814], ["Al", 0.8954, 0.8722, 0.6325], ["O", 0.0292, 0.4075, 0.667], ["Si", 0.3041, 0.6922, 0.67], ["Al", 0.0687, 0.4399, 0.5654], ["O", 0.8888, 0.2763, 0.7634], ["Si", 0.306, 0.7022, 0.7569], ["Al", 0.315, 0.934, 0.6921], ["O", 0.4753, 0.1794, 0.8532], ["O", 0.6624, 0.3866, 0.876], ["O", 0.1859, 0.7081, 0.485], ["N", 0.3163, 0.3853, 0.8476], ["O", 0.887, 0.8931, 0.8203], ["O", 0.0463, 0.9089, 0.7485], ["Al", 0.6192, 0.6246, 0.5152], ["Si", 0.9251, 0.8822, 0.5044], ["O", 0.953, 0.1381, 0.5528], ["O", 0.2085, 0.8479, 0.5539], ["N", 0.6259, 0.6208, 0.9779], ["O", 0.5744, 0.9697, 0.4889], ["Al", 0.7841, 0.5795, 0.9273], ["N", 0.987, 0.3531, 0.8387], ["O", 0.788, 0.7152, 0.7495], ["O", 0.7193, 0.5967, 0.5564], ["Al", 0.7797, 0.9955, 0.8004], ["N", 0.1174, 0.6803, 0.9647], ["Si", 0.198, 0.1342, 0.811], ["Si", 0.0658, 0.6406, 0.5075], ["Al", 0.175, 0.8601, 0.6075], ["O", 0.1403, 0.013, 0.6193], ["N", 0.6744, 0.5371, 0.8042], ["N", 0.3796, 0.8219, 0.4831], ["Al", 0.3534, 0.533, 0.8708], ["N", 0.5433, 0.2689, 0.542], ["Al", 0.9466, 0.6969, 0.5794], ["Si", 0.4455, 0.0112, 0.6215], ["O", 0.2384, 0.0043, 0.7922], ["O", 0.628, 0.7329, 0.4707], ["O", 0.8543, 0.1402, 0.833], ["N", 0.2678, 0.9113, 0.933], ["N", 0.6561, 0.6189, 0.8943], ["Al", 0.425, 0.8777, 0.9123], ["N", 0.2752, 0.6777, 0.8804], ["O", 0.4078, 0.8857, 0.5988], ["O", 0.8684, 0.2513, 0.9078], ["Si", 0.1736, 0.8867, 0.7724], ["Si", 0.7995, 0.4754, 0.5715], ["Al", 0.2836, 0.5415, 0.579], ["Si", 0.3703, 0.4035, 0.9475], ["Si", 0.9325, 0.9729, 0.723], ["Si", 0.8418, 0.0603, 0.5675], ["O", 0.1788, 0.4283, 0.6038], ["Al", 0.6315, 0.0756, 0.9388], ["O", 0.893, 0.3499, 0.4517], ["O", 0.6203, 0.2198, 0.9613], ["O", 0.1962, 0.1591, 0.5508], ["N", 0.2776, 0.6131, 0.7142], ["O", 0.4439, 0.9928, 0.6709], ["O", 0.0743, 0.3116, 0.9333], ["O", 0.6945, 0.7015, 0.672], ["N", 0.9002, 0.9825, 0.8978], ["Si", 0.8397, 0.1185, 0.8837], ["Si", 0.9248, 0.4022, 0.499], ["O", 0.0296, 0.7988, 0.613], ["Si", 0.298, 0.3732, 0.7935], ["O", 0.2882, 0.226, 0.788], ["O", 0.0273, 0.9888, 0.4937], ["Si", 0.6528, 0.3847, 0.6592], ["O", 0.7284, 0.1595, 0.5619], ["O", 0.7582, 0.4324, 0.9534], ["Si", 0.0508, 0.4677, 0.8096], ["Al", 0.8441, 0.1958, 0.7181], ["O", 0.2497, 0.4839, 0.9485], ["Al", 0.4617, 0.7478, 0.5838], ["O", 0.0612, 0.1533, 0.7979], ["O", 0.373, 0.4325, 0.558], ["O", 0.8848, 0.8478, 0.6888], ["O", 0.9325, 0.5214, 0.9097], ["Si", 0.5471, 0.6207, 0.9318], ["Al", 0.1944, 0.2123, 0.921], ["Al", 0.0065, 0.6623, 0.9179], ["O", 0.9161, 0.8865, 0.9897], ["O", 0.4883, 0.5473, 0.8431], ["O", 0.2996, 0.6281, 0.6248], ["O", 0.454, 0.5021, 0.9194], ["Al", 0.8794, 0.4476, 0.6684], ["O", 0.5582, 0.768, 0.5389], ["O", 0.8277, 0.9455, 0.5356], ["Si", 0.1589, 0.3655, 0.6513], ["Si", 0.2825, 0.7704, 0.5207], ["Si", 0.8169, 0.7111, 0.7009], ["O", 0.1145, 0.553, 0.8445], ["O", 0.8618, 0.7236, 0.9346], ["O", 0.04, 0.3344, 0.5234]]}, "structure_after_r2scan": {"lattice_angstrom": [[11.115, 0.0, 0.0], [0.0, 11.115, 0.0], [0.0, 0.0, 31.977]], "sites_fractional": [["Ga", 0.0411, 0.0271, 0.4373], ["Ga", 0.2473, 0.2608, 0.4435], ["Ga", 0.9796, 0.4811, 0.4241], ["Ga", 0.2753, 0.7666, 0.4343], ["Ga", 0.5549, 0.0566, 0.4419], ["Ga", 0.7589, 0.2581, 0.4233], ["Ga", 0.4695, 0.4564, 0.4432], ["Ga", 0.7399, 0.7733, 0.4308], ["P", 0.1313, 0.3745, 0.3907], ["As", 0.3804, 0.1312, 0.3987], ["P", 0.1369, 0.8811, 0.394], ["As", 0.3817, 0.6156, 0.395], ["P", 0.6182, 0.3802, 0.3906], ["As", 0.8877, 0.1162, 0.3901], ["P", 0.6218, 0.8969, 0.3898], ["As", 0.8601, 0.6292, 0.3891], ["Ga", 0.0088, 0.251, 0.3474], ["Ga", 0.2567, 0.0053, 0.3496], ["Ga", 0.0055, 0.7526, 0.3494], ["Ga", 0.2476, 0.5037, 0.348], ["Ga", 0.5024, 0.2484, 0.3488], ["Ga", 0.7501, 0.0023, 0.3459], ["Ga", 0.5047, 0.7515, 0.3495], ["Ga", 0.7393, 0.4992, 0.3461], ["P", 0.125, 0.125, 0.3041], ["As", 0.375, 0.375, 0.3041], ["P", 0.125, 0.625, 0.3041], ["As", 0.375, 0.875, 0.3041], ["P", 0.625, 0.125, 0.3041], ["As", 0.875, 0.375, 0.3041], ["P", 0.625, 0.625, 0.3041], ["As", 0.875, 0.875, 0.3041], ["Ga", 0.0044, 0.0, 0.2607], ["Ga", 0.2456, 0.25, 0.2607], ["Ga", 0.0044, 0.5, 0.2607], ["Ga", 0.2456, 0.75, 0.2607], ["Ga", 0.5044, 0.0, 0.2607], ["Ga", 0.7456, 0.25, 0.2607], ["Ga", 0.5044, 0.5, 0.2607], ["Ga", 0.7456, 0.75, 0.2607], ["P", 0.125, 0.375, 0.2172], ["As", 0.375, 0.125, 0.2172], ["P", 0.125, 0.875, 0.2172], ["As", 0.375, 0.625, 0.2172], ["P", 0.625, 0.375, 0.2172], ["As", 0.875, 0.125, 0.2172], ["P", 0.625, 0.875, 0.2172], ["As", 0.875, 0.625, 0.2172], ["Ga", 0.0044, 0.25, 0.1738], ["Ga", 0.2456, 0.0, 0.1738], ["Ga", 0.0044, 0.75, 0.1738], ["Ga", 0.2456, 0.5, 0.1738], ["Ga", 0.5044, 0.25, 0.1738], ["Ga", 0.7456, 0.0, 0.1738], ["Ga", 0.5044, 0.75, 0.1738], ["Ga", 0.7456, 0.5, 0.1738], ["P", 0.125, 0.125, 0.1303], ["As", 0.375, 0.375, 0.1303], ["P", 0.125, 0.625, 0.1303], ["As", 0.375, 0.875, 0.1303], ["P", 0.625, 0.125, 0.1303], ["As", 0.875, 0.375, 0.1303], ["P", 0.625, 0.625, 0.1303], ["As", 0.875, 0.875, 0.1303], ["Ga", 0.0061, 0.006, 0.0857], ["Ga", 0.2508, 0.2455, 0.0826], ["Ga", 0.9988, 0.4993, 0.0861], ["Ga", 0.2472, 0.7522, 0.0873], ["Ga", 0.5004, 0.0008, 0.0861], ["Ga", 0.753, 0.2465, 0.0885], ["Ga", 0.4938, 0.506, 0.0874], ["Ga", 0.7491, 0.7406, 0.0875], ["P", 0.1193, 0.379, 0.04], ["As", 0.3711, 0.1052, 0.035], ["P", 0.1318, 0.8815, 0.0441], ["As", 0.3584, 0.6244, 0.041], ["P", 0.621, 0.3689, 0.0524], ["As", 0.8837, 0.1386, 0.0385], ["P", 0.6191, 0.8632, 0.047], ["As", 0.8679, 0.6142, 0.04], ["Ga", 0.0353, 0.2432, 0.9897], ["Ga", 0.2223, 0.9834, 0.9845], ["Ga", 0.0051, 0.7571, 0.0057], ["Ga", 0.1851, 0.5423, 0.9965], ["Ga", 0.5066, 0.2551, 0.0067], ["Ga", 0.776, 0.9659, 0.0152], ["Ga", 0.5081, 0.7322, 0.9998], ["Ga", 0.7003, 0.4947, 0.0037], ["N", 0.7303, 0.4676, 0.6228], ["N", 0.0133, 0.7472, 0.8719], ["O", 0.8344, 0.0001, 0.6114], ["N", 0.5184, 0.4671, 0.6805], ["N", 0.7825, 0.3735, 0.5269], ["O", 0.2175, 0.8167, 0.6578], ["Si", 0.3397, 0.2433, 0.8675], ["N", 0.9224, 0.5236, 0.5749], ["O", 0.3689, 0.9208, 0.8591], ["N", 0.3645, 0.3449, 0.4717], ["O", 0.5361, 0.6477, 0.6123], ["Al", 0.9527, 0.3625, 0.8939], ["Al", 0.4864, 0.5369, 0.7856], ["N", 0.1721, 0.7378, 0.7944], ["O", 0.4153, 0.3832, 0.9911], ["Al", 0.5015, 0.0212, 0.8528], ["Si", 0.0861, 0.0907, 0.6664], ["Al", 0.3593, 0.4527, 0.7073], ["Al", 0.7835, 0.5817, 0.7794], ["Al", 0.057, 0.1531, 0.5171], ["Si", 0.9235, 0.2281, 0.8054], ["O", 0.8002, 0.7478, 0.6046], ["Al", 0.6927, 0.6367, 0.6135], ["Si", 0.9559, 0.8859, 0.8578], ["N", 0.9618, 0.7457, 0.525], ["Si", 0.5741, 0.1894, 0.5847], ["O", 0.2658, 0.8406, 0.7374], ["Al", 0.8294, 0.8759, 0.9389], ["N", 0.7946, 0.0302, 0.7456], ["Al", 0.2384, 0.728, 0.9319], ["Al", 0.5293, 0.6271, 0.6692], ["O", 0.0848, 0.9507, 0.8513], ["Si", 0.6105, 0.5059, 0.8525], ["O", 0.3344, 0.1082, 0.6067], ["N", 0.4272, 0.7305, 0.942], ["O", 0.7078, 0.9626, 0.9609], ["N", 0.3836, 0.4251, 0.7633], ["Al", 0.2223, 0.9696, 0.8754], ["O", 0.6771, 0.1304, 0.8935], ["O", 0.5097, 0.984, 0.9122], ["Si", 0.5164, 0.8294, 0.4934], ["N", 0.5316, 0.4863, 0.4968], ["N", 0.3312, 0.2627, 0.9214], ["O", 0.9272, 0.5346, 0.7841], ["O", 0.1376, 0.4116, 0.7787], ["O", 0.6217, 0.9785, 0.8237], ["O", 0.5767, 0.2731, 0.6256], ["Si", 0.1341, 0.6845, 0.8445], ["Si", 0.194, 0.1289, 0.5982], ["O", 0.1326, 0.5636, 0.5432], ["O", 0.6669, 0.1799, 0.4646], ["N", 0.7523, 0.3165, 0.6862], ["O", 0.8591, 0.8543, 0.4567], ["Al", 0.6904, 0.2974, 0.9183], ["Si", 0.4386, 0.3754, 0.5198], ["O", 0.3388, 0.6647, 0.5477], ["O", 0.5495, 0.0524, 0.6001], ["N", 0.9501, 0.0791, 0.6884], ["N", 0.2122, 0.1392, 0.8655], ["Al", 0.6739, 0.2502, 0.5156], ["O", 0.4159, 0.6746, 0.7737], ["N", 0.1232, 0.2106, 0.6356], ["O", 0.118, 0.1634, 0.4632], ["O", 0.1898, 0.0411, 0.6963], ["O", 0.2545, 0.374, 0.678], ["O", 0.4227, 0.7367, 0.6777], ["O", 0.8748, 0.5879, 0.6866], ["O", 0.138, 0.1213, 0.9672], ["N", 0.9768, 0.5285, 0.4802], ["Al", 0.8783, 0.8644, 0.6313], ["O", 0.0076, 0.3978, 0.6646], ["Si", 0.2875, 0.6861, 0.6685], ["Al", 0.0527, 0.4348, 0.5647], ["O", 0.8695, 0.268, 0.7619], ["Si", 0.2837, 0.6927, 0.7552], ["Al", 0.2947, 0.9284, 0.6915], ["O", 0.4531, 0.169, 0.8512], ["O", 0.6418, 0.377, 0.8746], ["O", 0.1711, 0.7031, 0.4832], ["N", 0.2933, 0.3755, 0.8461], ["O", 0.8667, 0.8846, 0.8185], ["O", 0.0254, 0.8996, 0.7468], ["Al", 0.6016, 0.6199, 0.5152], ["Si", 0.9128, 0.8765, 0.503], ["O", 0.9324, 0.1341, 0.549], ["O", 0.1925, 0.8409, 0.5527], ["N", 0.6113, 0.6141, 0.9755], ["O", 0.562, 0.964, 0.4884], ["Al", 0.7634, 0.5728, 0.926], ["N", 0.965, 0.3433, 0.8375], ["O", 0.7661, 0.7066, 0.7481], ["O", 0.7027, 0.5893, 0.5554], ["Al", 0.7582, 0.9863, 0.7988], ["N", 0.1009, 0.672, 0.9638], ["Si", 0.1751, 0.1241, 0.8102], ["Si", 0.0518, 0.6354, 0.5065], ["Al", 0.1578, 0.8516, 0.6064], ["O", 0.1226, 0.0046, 0.6178], ["N", 0.6509, 0.5255, 0.8019], ["N", 0.3659, 0.8173, 0.4821], ["Al", 0.3314, 0.5228, 0.8694], ["N", 0.5267, 0.2607, 0.5403], ["Al", 0.9289, 0.6899, 0.578], ["Si", 0.427, 0.0027, 0.6207], ["O", 0.2161, 0.9944, 0.7914], ["O", 0.6144, 0.728, 0.4705], ["O", 0.8309, 0.1313, 0.8314], ["N", 0.2484, 0.9032, 0.9317], ["N", 0.6363, 0.6088, 0.8921], ["Al", 0.406, 0.8701, 0.9112], ["N", 0.2523, 0.6669, 0.8792], ["O", 0.3893, 0.8774, 0.5979], ["O", 0.8486, 0.2415, 0.9064], ["Si", 0.152, 0.8773, 0.771], ["Si", 0.782, 0.4674, 0.5704], ["Al", 0.2672, 0.5351, 0.5774], ["Si", 0.3536, 0.3934, 0.9464], ["Si", 0.9117, 0.9653, 0.7219], ["Si", 0.825, 0.0532, 0.5652], ["O", 0.1621, 0.4239, 0.6032], ["Al", 0.613, 0.0674, 0.9378], ["O", 0.8825, 0.3449, 0.4505], ["O", 0.6042, 0.2118, 0.9604], ["O", 0.1793, 0.1505, 0.5497], ["N", 0.258, 0.6055, 0.7118], ["O", 0.4243, 0.9853, 0.6701], ["O", 0.0549, 0.3027, 0.9325], ["O", 0.6763, 0.692, 0.6705], ["N", 0.8783, 0.973, 0.896], ["Si", 0.8183, 0.1092, 0.8821], ["Si", 0.9101, 0.3978, 0.4984], ["O", 0.0126, 0.7901, 0.6118], ["Si", 0.2741, 0.3637, 0.7919], ["O", 0.2633, 0.2166, 0.7869], ["O", 0.0161, 0.9826, 0.4928], ["Si", 0.6324, 0.3752, 0.6582], ["O", 0.7098, 0.1502, 0.5606], ["O", 0.7391, 0.4239, 0.9517], ["Si", 0.0276, 0.4576, 0.808], ["Al", 0.8222, 0.1871, 0.7171], ["O", 0.2309, 0.4703, 0.9485], ["Al", 0.4404, 0.7373, 0.5839], ["O", 0.038, 0.1415, 0.7974], ["O", 0.3557, 0.4247, 0.5567], ["O", 0.8647, 0.8386, 0.6873], ["O", 0.9128, 0.5126, 0.909], ["Si", 0.5283, 0.6124, 0.9297], ["Al", 0.1761, 0.204, 0.9201], ["Al", 0.9869, 0.6529, 0.9172], ["O", 0.9042, 0.8828, 0.988], ["O", 0.4662, 0.5363, 0.8418], ["O", 0.2877, 0.6268, 0.6219], ["O", 0.4335, 0.4945, 0.9183], ["Al", 0.8582, 0.4378, 0.6681], ["O", 0.5403, 0.7624, 0.5389], ["O", 0.8118, 0.9391, 0.5329], ["Si", 0.1385, 0.3574, 0.6499], ["Si", 0.2674, 0.765, 0.5193], ["Si", 0.798, 0.7022, 0.6998], ["O", 0.0927, 0.5434, 0.8423], ["O", 0.8428, 0.7155, 0.9345], ["O", 0.0259, 0.3298, 0.5225]]}, "definitions": "The barrier for holes is the channel's valence edge less the insulator's, and that for electrons is the insulator's conduction edge less the channel's. By our own rule, the glass's valence edge passes over one filled level for every 20 anions, which in oxides usually puts it 0.2 to 0.7 eV under the highest, and with nitrogen can put it further. Its conduction edge passes over up to as many empty levels that are spread over fewer than ten atoms.", "run_times": ["r²SCAN and HSE06 on the channel's crystal in our DFT code (8 atoms): 49 s on 16 vCPUs (AMD EPYC).", "melt, quench and vibrations of the glass with PET-MAD, 6 runs (126 atoms): 1,967 to 2,327 s each on 4 vCPUs (Intel Xeon).", "r²SCAN relaxation of the glass in our DFT code, 6 runs (126 atoms): 115 to 253 s each on 16 vCPUs (AMD EPYC, Intel Xeon).", "levels of the glass in our DFT code, once with HSE06 and twice with dielectric-dependent PBE0, 6 runs (126 atoms): 173 to 290 s each on 16 vCPUs (AMD EPYC, Intel Xeon).", "melt and quench of the insulator on the channel with PET-MAD, 10 runs (250 atoms): 759 to 1,618 s each on 16 vCPUs (AMD EPYC, Intel Xeon).", "r²SCAN relaxation of the stack in our DFT code, 10 runs (250 atoms): 157 to 371 s each on 16 vCPUs (AMD EPYC, Intel Xeon)."]}